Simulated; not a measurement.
{"material": "amorphous SiO₂/largely crystalline HfO₂ with an oxide layer of 50% Mg and 50% Nb, at 10.9×10¹⁴ cations/cm²", "family": "thinner and thicker dipole layers between amorphous silica and largely crystalline hafnia", "design": {"dopant": "Mg", "codopant": "Nb", "share": 50, "cations": 12}, "added_cations_1e14_per_cm2": {"Mg": 5.44, "Nb": 5.44}, "method": "Learned potentials made this structure. NEP89 quenched the two films, and PET-MAD relaxed them, and then, with every mass set to 25 u, melted the middle of the stack at 5000 K, held it at 3200 K for 4.5 ps, cooled it to 1400 K in 9 ps and then to 100 K, and relaxed it. r²SCAN at 500 eV (PAW, Γ point, dipole correction) then relaxed it for up to 12 steps, towards 0.12 eV/Å. Atoms tagged 0 stayed where the potentials put them, and those tagged 2 moved as one body. The undoped stacks' and crystalline oxides' values were calculated beforehand in the DFT code, with the same PAW files. A threshold shift is the vacuum step of a blank, which is the same stack with a layer of HfO₂, less this stack's. The blank's layer has as many cations as this one. What HSE06 adds to the blank is taken from a blank with eight. No cell was tested for whether bonds still join the silica to the hafnia.", "check_against_measurements": "At this dose the method failed its check. With La, Al and Y, mean shifts from the blank were 0.37 V off, where predicting no shift gives 0.29, though the three came out in the measured order. From the stack with no layer, which wasn't the check's zero, they were 0.20 V off. The measured values were interpolated or scaled from other doses, and the other elements and quantities are unchecked at this one. Measured with Mg alone, in other stacks: −0.2 V (Ritzenthaler et al., ICICDT 2015) and −0.5 V (Sato et al., VLSI Symposium 2008), both at unknown doses. No measured shift was compared for Nb.", "limits": "There is no silicon channel, gate metal or fixed charge, and the layer was put at the interface by hand. The potentials have no explicit long-range electrostatics. PET-MAD's energies favour large dipoles more than r²SCAN's do, so it probably exaggerates differences between layers. The slab's free faces can set its gap. The melt's height is fixed by an assumed volume for each oxide, which the added thickness mostly repeats.", "note": "This is one small glass. Its step scatters from glass to glass by 0.6 to 1.2 V, depending on the layer, so only the mean of many is a prediction. A state's shares are as the DFT code divides it among the atoms, and another division would give other shares.", "zero_of_the_shifts": "The blank only adds HfO₂ to HfO₂, which should shift nothing, yet its vacuum step lies 0.41 ± 0.05 V from that of the stack with no layer, for an unknown cause. So the zero of these shifts is unsure by about that much, and those from the blank were mostly more negative than the measured ones. This layer's mean shift is negative from the blank and positive from the stack with no layer, so the calculation doesn't show which way it moves a threshold.", "threshold_shift_of_all_cells_V": {"mean": -0.16, "standard_error": 0.075, "cells": 128, "mean_from_the_stack_with_no_layer": 0.25}, "r2SCAN": {"vacuum_step_hafnia_less_silica_eV": -1.071, "slab_gap_eV": 2.606, "highest_filled_state_shares": {"O": 0.94, "Si": 0.04, "Hf": 0.0, "Nb": 0.0, "Mg": 0.02}, "lowest_empty_state_shares": {"O": 0.31, "Si": 0.01, "Hf": 0.04, "Nb": 0.64, "Mg": 0.0}, "threshold_shift_V": -0.722, "largest_force_left_eV_per_angstrom": 0.1, "dopants": {"Mg": {"effective_coordination_number": 3.94, "oxygen_bond_angstrom": 1.999, "share_of_its_oxygens_on_Si": 0.65, "share_of_its_oxygens_on_Hf": 0.3}, "Nb": {"effective_coordination_number": 4.86, "oxygen_bond_angstrom": 1.936, "share_of_its_oxygens_on_Si": 0.13, "share_of_its_oxygens_on_Hf": 0.61}}, "Si_O_Si_bridges": 40, "oxygens_on_one_Si": 16, "O_O_bonds": 0}, "structure_from_the_learned_potentials": {"cell_angstrom": [10.5, 10.5, 30.0], "elements": "O O O O O O Si Si Si O O O Si O Si Si Si Si O O O O O Si O O O Si O O Si O O O Si O O O Si O O Si O O O O O Si Si O Si O O O O O Si O O Si O Si O Si Si Si O O Si O O O O Hf Hf O Hf Hf O O Hf O O O Hf O O O O O O O Hf O Hf O O O O O Hf Hf O O O Hf Hf Hf O Hf O Hf O O O Hf O Hf O O O O O Hf O O O O O Hf O O Hf O Hf O O O Hf O O Hf Hf O Nb O O Mg O Nb O O O O Mg Nb O O O Mg O Mg O O O O Nb Nb Mg O O O O O Mg O Nb", "tags": "110011000000110100011000011101011011011011000001000010111000010101010111122221121222212121222121212221222112111121121212212111122212111111112212111111111111111111111111111111111", "positions_angstrom": [[0.621, 4.295, 10.433], [3.688, 5.166, 10.374], [2.245, 6.961, 5.868], [9.739, 0.756, 5.081], [2.469, 1.555, 14.099], [7.322, 10.117, 9.729], [4.377, 3.445, 6.649], [8.325, 4.834, 6.429], [2.793, 5.748, 6.796], [3.972, 4.904, 6.017], [1.731, 2.239, 8.719], [9.006, 8.667, 5.409], [4.192, 9.14, 11.255], [1.733, 1.495, 11.051], [6.05, 4.673, 8.657], [6.372, 1.386, 13.411], [5.438, 9.182, 6.485], [8.047, 7.608, 6.206], [8.058, 1.578, 6.852], [0.473, 1.941, 15.748], [3.754, 7.882, 10.28], [2.16, 9.079, 7.618], [0.265, 2.458, 6.658], [9.608, 6.411, 8.44], [4.755, 3.789, 8.209], [6.841, 3.738, 9.736], [1.942, 6.473, 14.118], [1.649, 2.715, 14.85], [3.973, 8.956, 5.81], [5.984, 4.502, 12.016], [6.451, 1.424, 6.73], [5.022, 0.474, 13.253], [7.077, 7.336, 14.195], [10.213, 9.863, 7.288], [9.912, 5.025, 11.093], [6.183, 2.528, 14.463], [1.187, 9.284, 5.211], [5.672, 6.152, 9.2], [7.148, 3.55, 11.341], [9.506, 5.06, 7.542], [9.329, 6.12, 9.99], [3.55, 6.56, 14.092], [5.422, 9.258, 8.128], [1.712, 4.614, 7.268], [3.032, 2.526, 6.535], [6.487, 8.022, 6.079], [5.645, 2.652, 6.017], [4.107, 6.522, 9.522], [9.346, 2.083, 5.992], [3.34, 6.514, 8.108], [2.411, 8.58, 6.082], [6.914, 4.845, 7.276], [3.05, 9.7, 12.242], [8.411, 7.38, 7.815], [0.725, 9.958, 9.524], [9.858, 1.66, 9.606], [0.84, 1.156, 9.786], [0.404, 7.352, 8.211], [8.251, 6.157, 5.492], [1.647, 2.975, 7.29], [6.047, 0.08, 5.926], [0.629, 5.541, 13.844], [5.942, 1.275, 8.262], [4.376, 4.65, 11.803], [10.173, 9.781, 5.667], [5.866, 10.396, 9.205], [8.738, 3.546, 5.508], [4.656, 10.431, 10.303], [0.667, 8.96, 8.232], [3.64, 3.244, 11.938], [7.32, 0.142, 14.148], [2.587, 9.593, 16.173], [8.757, 7.289, 20.416], [2.043, 4.505, 23.387], [9.04, 4.499, 23.393], [0.291, 0.364, 23.095], [0.296, 7.088, 24.488], [6.901, 7.705, 20.987], [5.697, 9.51, 21.253], [7.294, 5.614, 23.108], [8.307, 6.688, 15.556], [7.294, 0.365, 23.102], [5.546, 5.945, 24.919], [0.276, 3.085, 22.904], [3.792, 1.836, 24.488], [0.65, 0.575, 17.963], [2.041, 0.696, 24.905], [9.65, 2.547, 18.62], [5.54, 3.133, 24.872], [0.367, 6.434, 19.438], [2.051, 8.388, 24.851], [3.81, 8.338, 22.899], [0.288, 1.837, 24.487], [1.14, 4.122, 18.723], [3.801, 7.09, 24.487], [5.052, 6.981, 20.644], [9.047, 8.386, 24.865], [4.519, 9.752, 19.027], [2.047, 5.949, 24.911], [2.035, 3.135, 24.854], [5.547, 9.75, 23.383], [0.408, 8.047, 20.84], [9.043, 0.69, 24.913], [3.796, 0.365, 23.093], [5.551, 8.387, 24.863], [7.128, 3.208, 20.73], [6.309, 0.095, 19.481], [5.546, 4.5, 23.396], [6.878, 8.526, 19.176], [9.649, 0.58, 19.74], [2.051, 4.369, 21.297], [3.75, 5.364, 20.768], [5.538, 0.69, 24.911], [8.157, 10.393, 18.257], [2.477, 6.971, 20.804], [7.29, 1.836, 24.495], [2.911, 1.947, 18.198], [9.042, 9.75, 23.386], [1.932, 9.456, 21.237], [9.049, 5.943, 24.917], [3.8, 3.086, 22.906], [2.284, 3.439, 16.217], [3.798, 5.612, 23.103], [5.944, 8.919, 13.862], [8.957, 4.114, 21.158], [7.178, 3.733, 18.746], [10.126, 4.179, 16.842], [9.034, 3.134, 24.87], [7.288, 3.083, 22.91], [2.045, 9.754, 23.379], [9.322, 9.719, 21.28], [0.293, 5.611, 23.102], [3.678, 8.652, 20.568], [8.139, 8.616, 16.415], [0.341, 3.538, 20.605], [5.009, 3.732, 16.855], [5.832, 1.092, 17.634], [4.251, 5.512, 15.175], [7.264, 0.083, 16.29], [2.091, 6.075, 17.025], [0.29, 8.336, 22.902], [7.299, 7.09, 24.494], [8.717, 8.206, 18.389], [7.3, 8.335, 22.905], [1.35, 9.297, 17.527], [10.427, 5.836, 12.429], [8.83, 6.29, 17.627], [8.718, 0.443, 8.86], [4.051, 5.935, 12.714], [8.306, 3.584, 17.243], [6.939, 2.044, 11.983], [5.598, 4.467, 21.288], [1.065, 3.958, 13.949], [0.584, 1.654, 20.567], [5.803, 4.216, 15.05], [3.834, 5.389, 17.136], [10.374, 9.133, 19.184], [7.806, 1.322, 20.42], [10.062, 6.082, 14.956], [4.307, 8.895, 17.209], [4.064, 8.073, 14.359], [2.222, 3.383, 10.51], [5.36, 2.024, 19.995], [8.051, 2.031, 16.404], [2.468, 8.522, 18.702], [8.622, 4.135, 11.616], [4.644, 2.496, 18.276], [0.973, 2.5, 17.512], [3.281, 1.29, 12.238], [0.199, 7.876, 17.05], [3.939, 4.493, 18.944], [4.674, 6.91, 17.5], [5.614, 9.582, 15.9], [7.478, 4.851, 15.922], [3.054, 10.03, 14.239], [5.527, 8.588, 11.995], [0.343, 5.828, 17.733]]}, "structure_after_r2SCAN": {"cell_angstrom": [10.5, 10.5, 30.0], "elements": "O O O O O O Si Si Si O O O Si O Si Si Si Si O O O O O Si O O O Si O O Si O O O Si O O O Si O O Si O O O O O Si Si O Si O O O O O Si O O Si O Si O Si Si Si O O Si O O O O Hf Hf O Hf Hf O O Hf O O O Hf O O O O O O O Hf O Hf O O O O O Hf Hf O O O Hf Hf Hf O Hf O Hf O O O Hf O Hf O O O O O Hf O O O O O Hf O O Hf O Hf O O O Hf O O Hf Hf O Nb O O Mg O Nb O O O O Mg Nb O O O Mg O Mg O O O O Nb Nb Mg O O O O O Mg O Nb", "tags": "110011000000110100011000011101011011011011000001000010111000010101010111122221121222212121222121212221222112111121121212212111122212111111112212111111111111111111111111111111111", "positions_angstrom": [[0.583, 4.333, 10.453], [3.658, 5.23, 10.385], [2.245, 6.961, 5.868], [9.739, 0.756, 5.081], [2.414, 1.7, 14.099], [7.315, 10.102, 9.731], [4.377, 3.445, 6.649], [8.325, 4.834, 6.429], [2.793, 5.748, 6.796], [3.972, 4.904, 6.017], [1.731, 2.239, 8.719], [9.006, 8.667, 5.409], [4.185, 9.205, 11.261], [1.72, 1.538, 11.052], [6.05, 4.673, 8.657], [6.323, 1.535, 13.451], [5.438, 9.182, 6.485], [8.047, 7.608, 6.206], [8.058, 1.578, 6.852], [0.463, 2.16, 15.798], [3.784, 7.927, 10.285], [2.16, 9.079, 7.618], [0.265, 2.458, 6.658], [9.608, 6.411, 8.44], [4.755, 3.789, 8.209], [6.849, 3.773, 9.751], [1.94, 6.627, 14.116], [1.632, 2.883, 14.858], [3.973, 8.956, 5.81], [5.956, 4.612, 11.997], [6.451, 1.424, 6.73], [4.975, 0.616, 13.296], [7.048, 7.497, 14.264], [10.213, 9.863, 7.288], [9.893, 5.099, 11.112], [6.122, 2.69, 14.493], [1.187, 9.284, 5.211], [5.666, 6.156, 9.197], [7.128, 3.648, 11.363], [9.506, 5.06, 7.542], [9.309, 6.165, 9.992], [3.549, 6.708, 14.095], [5.422, 9.258, 8.128], [1.712, 4.614, 7.268], [3.032, 2.526, 6.535], [6.487, 8.022, 6.079], [5.645, 2.652, 6.017], [4.111, 6.562, 9.517], [9.346, 2.083, 5.992], [3.34, 6.514, 8.108], [2.411, 8.58, 6.082], [6.914, 4.845, 7.276], [3.044, 9.78, 12.242], [8.411, 7.38, 7.815], [0.731, 9.967, 9.52], [9.855, 1.664, 9.601], [0.839, 1.17, 9.785], [0.404, 7.352, 8.211], [8.251, 6.157, 5.492], [1.647, 2.975, 7.29], [6.047, 0.08, 5.926], [0.619, 5.707, 13.837], [5.942, 1.275, 8.262], [4.343, 4.741, 11.819], [10.173, 9.781, 5.667], [5.866, 10.399, 9.199], [8.738, 3.546, 5.508], [4.652, 10.471, 10.288], [0.667, 8.96, 8.232], [3.61, 3.334, 11.963], [7.298, 0.32, 14.171], [2.601, 9.828, 16.186], [8.785, 7.609, 20.444], [2.076, 4.853, 23.4], [9.073, 4.847, 23.406], [0.324, 0.711, 23.108], [0.33, 7.436, 24.501], [6.927, 8.032, 21.005], [5.744, 9.843, 21.273], [7.327, 5.962, 23.121], [8.33, 6.912, 15.594], [7.327, 0.713, 23.115], [5.579, 6.292, 24.932], [0.309, 3.433, 22.917], [3.826, 2.183, 24.501], [0.693, 0.824, 17.997], [2.074, 1.043, 24.918], [9.672, 2.799, 18.592], [5.573, 3.481, 24.886], [0.38, 6.67, 19.498], [2.084, 8.736, 24.864], [3.843, 8.685, 22.913], [0.321, 2.184, 24.5], [1.184, 4.371, 18.742], [3.834, 7.438, 24.5], [5.072, 7.316, 20.66], [9.08, 8.734, 24.878], [4.557, 10.077, 19.059], [2.08, 6.296, 24.924], [2.068, 3.483, 24.867], [5.58, 10.098, 23.396], [0.464, 8.331, 20.864], [9.076, 1.038, 24.926], [3.829, 0.713, 23.106], [5.584, 8.734, 24.876], [7.175, 3.521, 20.739], [6.367, 0.4, 19.496], [5.579, 4.847, 23.409], [6.901, 8.826, 19.193], [9.694, 0.868, 19.748], [2.087, 4.71, 21.314], [3.795, 5.683, 20.78], [5.571, 1.038, 24.924], [8.204, 10.662, 18.274], [2.504, 7.301, 20.819], [7.324, 2.184, 24.508], [2.924, 2.215, 18.242], [9.075, 10.097, 23.399], [1.96, 9.78, 21.249], [9.082, 6.291, 24.93], [3.834, 3.434, 22.92], [2.312, 3.628, 16.2], [3.831, 5.96, 23.116], [5.935, 9.069, 13.895], [8.995, 4.434, 21.173], [7.237, 4.031, 18.758], [10.177, 4.453, 16.856], [9.067, 3.481, 24.884], [7.322, 3.431, 22.923], [2.078, 10.102, 23.393], [9.347, 10.044, 21.292], [0.326, 5.959, 23.115], [3.709, 8.988, 20.594], [8.157, 8.859, 16.436], [0.388, 3.857, 20.647], [5.035, 3.985, 16.896], [5.856, 1.355, 17.654], [4.267, 5.703, 15.202], [7.259, 0.31, 16.298], [2.115, 6.317, 17.038], [0.324, 8.684, 22.915], [7.332, 7.438, 24.508], [8.749, 8.485, 18.416], [7.333, 8.682, 22.918], [1.376, 9.544, 17.544], [10.434, 5.957, 12.405], [8.863, 6.55, 17.665], [8.719, 0.43, 8.882], [4.028, 6.03, 12.729], [8.362, 3.806, 17.262], [6.906, 2.16, 12.023], [5.642, 4.798, 21.3], [1.032, 4.123, 13.964], [0.619, 1.978, 20.561], [5.842, 4.402, 15.104], [3.862, 5.654, 17.167], [10.421, 9.395, 19.208], [7.857, 1.646, 20.421], [10.05, 6.294, 14.922], [4.323, 9.167, 17.272], [4.061, 8.223, 14.364], [2.194, 3.434, 10.516], [5.411, 2.34, 20.016], [8.05, 2.272, 16.402], [2.527, 8.798, 18.711], [8.597, 4.234, 11.663], [4.667, 2.758, 18.305], [1.031, 2.751, 17.539], [3.257, 1.382, 12.246], [0.216, 8.119, 17.075], [3.967, 4.776, 18.972], [4.7, 7.176, 17.512], [5.608, 9.803, 15.926], [7.519, 5.068, 15.941], [3.069, 10.19, 14.257], [5.518, 8.697, 12.037], [0.369, 6.086, 17.779]]}, "run_times": ["melt and quench of 2 cells with the learned potential PET-MAD, 64 runs (177 atoms): 2,523 to 6,088 s each on 4 vCPUs (AMD EPYC, Intel Xeon).", "r²SCAN relaxation, 128 runs (177 atoms): 108 to 919 s each on 16 vCPUs (AMD EPYC, Intel Xeon).", "HSE06 single point, 4 runs (177 atoms): 481 to 632 s each on 16 vCPUs (AMD EPYC)."]}